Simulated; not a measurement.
{"kind": "a ferroelectric domain wall in a random alloy", "material": "Al₀.₅₈₃Mg₀.₂₀₈Hf₀.₂₀₈N", "phase": "wurtzite (P6₃mc), whose non-polar parent has flat hexagonal layers. That phase is assumed, and needn't be the stable one, nor switch in practice", "condition": "on its own relaxed lattice", "wall": "180° wall on (11-20), the armchair inversion boundary", "method": "Plane-wave PAW DFT at 0 K, with no applied field and no zero-point energy, in the DFT code, whose builds are named with the runs below. The main method is r²SCAN+rVV10, on whose forces the structures were relaxed. The periodic cell has 240 sites and two walls, and is 25 Å long. It holds one random arrangement (number 1), with the guests spread evenly over the planes, and its lattice is the single domain's, relaxed in the host's shape. The wall's energy is the mean of four walls, from two cells in which the domains have changed places, so that the alloy's local preference for either domain cancels. One wall was then put at four places, 1.6 Å apart, which climbing elastic bands join, with the wall held flat, so that all the rows of atoms in one plane reverse together. A wall that moves row by row meets lower barriers. The learned potential PET-MAD proposed starts and steps. It relaxed 6 shaken copies of each single domain, 11 of each place of the wall and several starting paths for each band, and DFT tried the lowest. A copy of a single domain in which a row had reversed wasn't counted, though in a rich alloy one can be lower. The values in r²SCAN, PBEsol, LDA and HSE06 are single points on the main method's structures, stretched as each one's lattice of the pure host is, which tend to agree better than separate relaxations would. In a rich alloy the pure host's stretch leaves the other methods under stress. The DFT code's energies are on a shifted 2×2×1 k-mesh, at a cutoff of 540 eV (510 in HSE06). Its search for lower electronic states was on for each of those points, which were closed shells, without spin.", "numerical_checks": "One arrangement in a small cell is only a sample. Along one series of AlScN the wall's energy strayed from a smooth trend by up to about 20%. Barriers hold only for the cell that is named, since in AlN eight lone defects' effects on one changed by 100% of their mean size, on average, in a cell of twice the area.", "series": ["The 180° wall on (11-20), the armchair inversion boundary, in AlN alloyed with Mg and Hf in the ratio 1:1, in arrangement 1, changing the share of its Al that is replaced", "The 180° wall on (11-20), the armchair inversion boundary, in AlN with about 42% of its Al replaced, in arrangement 1, changing the guests"], "lab_check": "No measured barrier or binding energy was found, nor any directly measured wall energy, so those are unchecked. The main method met five of six marks on walls' structure and gap, which were set beforehand. At GaN's (10-10) wall one domain's Ga layers lie 7.5 pm along c from the other's N layers, against a measured 8 ± 1 (7% less), and the wall expands by 4.7 pm, against 0 ± 4, which is the miss (1.7% of the planes' spacing; Labat et al., doi:10.1021/acsnano.5b03857). That plane is lower than (11-20), as is seen. The gap there is unchanged within 0.4%, where luminescence suggests a fall of 0.55% (arXiv:1607.04036). That met its mark only barely, so small changes of a gap shouldn't be trusted. In GaN with 31% Sc, the steps between facing columns are 2% larger for the metals, and 15% smaller for N, than those imaged in a film that its authors modelled at that share (arXiv:2312.08645).", "wall_energy_mJ_per_m2": {"r²SCAN+rVV10": 232, "r²SCAN": 223, "PBEsol": 220, "LDA": 232, "HSE06": 220}, "mean_barrier_of_the_three_steps_in_both_directions_mJ_per_m2": {"r²SCAN+rVV10": 163, "r²SCAN": 163, "PBEsol": 147, "LDA": 153, "HSE06": 160}, "agreement": "The methods agree on the sign of the wall's energy, and span 5% of the largest value. The methods agree on the sign of the mean barrier to one step of the wall, and span 10% of the largest value.", "frame": "The wall lies in the xy plane, with the domain A above it and B below, and a step moves it upwards, so that B grows. From the non-polar parent, A's cations are shifted against its anions towards +x, and B's towards −x, and at a 90° wall both towards +z as well. A row is a line of atoms along x.", "steps": [{"band": 1, "cations_in_the_rows_that_reverse": {"Al": 5, "Mg": 2, "Hf": 1}, "barrier_upwards_and_downwards_eV": {"r²SCAN+rVV10": [1.41, 1.312], "r²SCAN": [1.415, 1.318], "PBEsol": [1.288, 1.194], "LDA": [1.326, 1.224], "HSE06": [1.396, 1.288]}}, {"band": 2, "cations_in_the_rows_that_reverse": {"Hf": 2, "Al": 4, "Mg": 2}, "barrier_upwards_and_downwards_eV": {"r²SCAN+rVV10": [0.878, 1.189], "r²SCAN": [0.896, 1.194], "PBEsol": [0.793, 1.088], "LDA": [0.814, 1.124], "HSE06": [0.85, 1.188]}}, {"band": 3, "cations_in_the_rows_that_reverse": {"Al": 5, "Hf": 2, "Mg": 1}, "barrier_upwards_and_downwards_eV": {"r²SCAN+rVV10": [1.052, 1.093], "r²SCAN": [1.054, 1.107], "PBEsol": [0.941, 1.014], "LDA": [0.966, 1.017], "HSE06": [1.033, 1.081]}}], "in_r²SCAN+rVV10": {"lattice_Å": {"a": 3.275, "c": 5.019}, "shift_between_the_domains_as_a_share_of_the_pure_host's": 0.904, "wall's_area_in_the_cell_Å2": 113.9, "pure_host's_wall_energy_mJ_per_m2": 299, "bonds_and_charges": {"about": "An ion's neighbours are the counter-ions within 1.27 times the mean of its three shortest bonds.", "in_a_single_domain": {"Al": {"ions_by_number_of_neighbours": {"4": 70}, "shortest_mean_longest_bond_Å": [1.788, 1.913, 2.058], "least_and_most_Bader_charge": [2.48, 2.5]}, "N": {"least_and_most_Bader_charge": [-2.5, -1.92]}, "Mg": {"ions_by_number_of_neighbours": {"4": 25}, "shortest_mean_longest_bond_Å": [1.966, 2.067, 2.231], "least_and_most_Bader_charge": [1.69, 1.7]}, "Hf": {"ions_by_number_of_neighbours": {"4": 25}, "shortest_mean_longest_bond_Å": [1.919, 2.048, 2.208], "least_and_most_Bader_charge": [2.27, 2.34]}}, "within_2.9_Å_of_the_walls": {"Al": {"ions_by_number_of_neighbours": {"4": 38}, "shortest_mean_longest_bond_Å": [1.759, 1.91, 2.116], "least_and_most_Bader_charge": [2.48, 2.5]}, "N": {"least_and_most_Bader_charge": [-2.5, -1.94]}, "Mg": {"ions_by_number_of_neighbours": {"4": 13}, "shortest_mean_longest_bond_Å": [1.967, 2.075, 2.224], "least_and_most_Bader_charge": [1.7, 1.7]}, "Hf": {"ions_by_number_of_neighbours": {"4": 12, "5": 1}, "shortest_mean_longest_bond_Å": [1.918, 2.057, 2.493], "least_and_most_Bader_charge": [2.28, 2.34]}}}}, "gap_on_the_k-mesh,_which_misses_Γ,_in_a_single_domain_and_with_the_walls_eV": {"r²SCAN+rVV10": [2.41, 2.27], "HSE06": [3.18, 3.04]}, "structure_in_r²SCAN+rVV10": {"about": "The atoms within 2.9 Å of the plane where the domains were joined, in Å.", "cell": [[10.039, 0.0, 0.0], [0.0, 11.344, 0.0], [0.003, 2.771, 24.642]], "atoms": ["Mg -0.140 4.685 -2.444", "Al 2.211 6.467 -2.385", "N 0.347 6.668 -2.455", "N 2.648 4.607 -2.499", "Hf -0.302 10.328 -2.557", "Al 2.250 0.976 -2.496", "N 0.338 0.962 -2.443", "N 2.821 10.487 -2.535", "Mg 4.765 4.736 -2.498", "Al 7.237 6.552 -2.374", "N 5.414 6.667 -2.299", "N 7.791 4.742 -2.418", "Hf 4.908 10.308 -2.477", "Al 7.309 0.890 -2.624", "N 5.425 0.928 -2.678", "N 7.663 10.345 -2.605", "Al -0.259 1.964 -0.927", "Al 2.192 3.746 -0.847", "N 0.351 3.611 -0.840", "N 2.828 1.856 -0.872", "Al -0.246 7.404 -0.852", "Mg 2.390 9.286 -0.872", "N 0.166 9.293 -0.908", "N 2.813 7.331 -0.855", "Hf 4.903 1.902 -0.939", "Al 7.312 3.856 -0.852", "N 5.436 3.740 -0.818", "N 7.763 1.901 -1.061", "Al 4.735 7.461 -0.799", "Mg 7.352 9.209 -0.838", "N 5.199 9.342 -0.695", "N 7.916 7.324 -0.851", "Hf 0.207 10.365 0.815", "Al 2.848 0.940 0.805", "N -0.219 1.068 0.855", "N 2.283 10.532 0.804", "Mg 0.304 4.646 0.883", "Al 2.923 6.444 0.789", "N -0.139 6.639 0.871", "N 2.503 4.618 0.836", "Al 5.527 10.259 0.883", "Hf 7.768 1.019 0.827", "N 4.957 0.761 0.828", "N 7.470 10.414 0.829", "Mg 5.363 4.784 0.906", "Al 8.006 6.471 0.805", "N 4.799 6.711 0.909", "N 7.543 4.621 0.861", "Al 0.390 7.456 2.414", "Hf 2.835 9.444 2.451", "N 0.011 9.288 2.460", "N 2.304 7.424 2.378", "Al 0.424 1.909 2.551", "Al 2.880 3.739 2.434", "N -0.200 3.606 2.553", "N 2.437 1.830 2.436", "Al 5.460 7.505 2.394", "Mg 7.938 9.371 2.525", "N 4.966 9.435 2.500", "N 7.338 7.433 2.344", "Hf 5.258 1.849 2.578", "Al 8.021 3.737 2.431", "N 4.769 3.762 2.609", "N 7.309 1.897 2.663"]}, "run_times": ["r²SCAN+rVV10 relaxation of the unit cell, with starts or steps proposed by the learned potential PET-MAD, and its Berry phases (4 atoms): 26 s on 8 vCPUs (AMD EPYC).", "r²SCAN+rVV10 relaxations and elastic bands of a clean wall in the DFT code, with starts or steps proposed by the learned potential PET-MAD (60 atoms): 322 s on 8 vCPUs (AMD EPYC).", "r²SCAN+rVV10 single points, with a search for lower electronic states (60 atoms): 61 s on 8 vCPUs (AMD EPYC).", "r²SCAN+rVV10 relaxations of the alloy's two single domains, in the DFT code, with starts or steps proposed by the learned potential PET-MAD (240 atoms): 1,368 s on 16 vCPUs (Intel Xeon).", "r²SCAN+rVV10 relaxations of the alloy with the wall at one place, in the DFT code, with starts or steps proposed by the learned potential PET-MAD, 5 runs (240 atoms): 375 to 770 s each on 16 vCPUs (Intel Xeon).", "r²SCAN+rVV10 elastic bands of one step of the wall, in the DFT code, with starts or steps proposed by the learned potential PET-MAD, 3 runs (240 atoms): 5,110 to 7,227 s each on 16 vCPUs (Intel Xeon).", "r²SCAN+rVV10 single points, with a search for lower electronic states (240 atoms): 2,601 s on 16 vCPUs (Intel Xeon).", "r²SCAN relaxation of the unit cell, with starts or steps proposed by the learned potential PET-MAD, and its Berry phases (4 atoms): 22 s on 8 vCPUs (AMD EPYC).", "r²SCAN single points, with a search for lower electronic states (240 atoms): 4,668 s on 16 vCPUs (Intel Xeon).", "PBEsol relaxation of the unit cell, with starts or steps proposed by the learned potential PET-MAD, and its Berry phases (4 atoms): 20 s on 8 vCPUs (AMD EPYC).", "PBEsol single points, with a search for lower electronic states (240 atoms): 587 s on 16 vCPUs (Intel Xeon).", "LDA relaxation of the unit cell, with starts or steps proposed by the learned potential PET-MAD, and its Berry phases (4 atoms): 17 s on 8 vCPUs (AMD EPYC).", "LDA single points, with a search for lower electronic states (240 atoms): 978 s on 16 vCPUs (AMD EPYC 9755).", "HSE06 relaxation of the unit cell, with starts or steps proposed by the learned potential PET-MAD (4 atoms): 19 s on 8 vCPUs (AMD EPYC).", "HSE06 single points, with a search for lower electronic states (240 atoms): 12,123 s on 32 vCPUs (AMD EPYC)."]}